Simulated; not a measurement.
{"material": "amorphous SiO₂/largely crystalline HfO₂ with an oxide layer of 75% U and 25% Be", "family": "dipole layers between amorphous silica and largely crystalline hafnia", "design": {"dopant": "Be", "codopant": "U", "share": 75}, "added_cations_1e14_per_cm2": {"Be": 1.81, "U": 5.44}, "method": "Learned potentials made this structure. NEP89 quenched the two films, and PET-MAD relaxed them, and then, with every mass set to 25 u, melted the middle of the stack at 5000 K, held it at 3200 K for 4.5 ps, cooled it to 1400 K in 9 ps and then to 100 K, and relaxed it. r²SCAN at 500 eV (PAW, Γ point, dipole correction) then relaxed it for up to 12 steps, towards 0.12 eV/Å. Atoms tagged 0 stayed where the potentials put them, and those tagged 2 moved as one body. The undoped stacks' and crystalline oxides' values were calculated beforehand in the DFT code, with the same PAW files. A threshold shift is the vacuum step of a blank, which is the same stack with a layer of HfO₂, less this stack's.", "check_against_measurements": "This method missed its check: for six elements, differences between mean shifts were 0.32 V off, where 0.25 was allowed and predicting no change gives 0.44. That supports a large change's direction, and not its size. The other quantities are unchecked. No measured shift was compared for Be. No measured shift was compared for U.", "limits": "There is no silicon channel, gate metal or fixed charge, and the layer was put at the interface by hand. The potentials have no explicit long-range electrostatics. PET-MAD's energies favour large dipoles more than r²SCAN's do, so it probably exaggerates differences between layers. The slab's free faces can set its gap. The melt's height is fixed by an assumed volume for each oxide, which the added thickness mostly repeats.", "note": "This is one small glass. Its step scatters from glass to glass by 0.6 to 1.2 V, depending on the layer, so only the mean of many is a prediction. A state's shares are as the DFT code divides it among the atoms, and another division would give other shares.", "zero_of_the_shifts": "The blank only adds HfO₂ to HfO₂, which should shift nothing, yet its vacuum step lies 0.26 ± 0.05 V from that of the stack with no layer, for an unknown cause. So the zero of these shifts is unsure by about that much, and those from the blank were mostly more negative than the measured ones. This layer's mean shift is negative from the blank and positive from the stack with no layer, so the calculation doesn't show which way it moves a threshold.", "threshold_shift_of_all_cells_V": {"mean": -0.044, "standard_error": 0.062, "cells": 123, "mean_from_the_stack_with_no_layer": 0.228}, "r2SCAN": {"vacuum_step_hafnia_less_silica_eV": -2.393, "slab_gap_eV": 0.853, "highest_filled_state_shares": {"O": 0.94, "Si": 0.06, "Hf": 0.0, "U": 0.0, "Be": 0.0}, "lowest_empty_state_shares": {"O": 0.1, "Si": 0.0, "Hf": 0.0, "U": 0.89, "Be": 0.0}, "threshold_shift_V": 0.39, "largest_force_left_eV_per_angstrom": 0.129, "dopants": {"Be": {"effective_coordination_number": 3.45, "oxygen_bond_angstrom": 1.587, "share_of_its_oxygens_on_Si": 0.14, "share_of_its_oxygens_on_Hf": 0.86}, "U": {"effective_coordination_number": 4.54, "oxygen_bond_angstrom": 2.029, "share_of_its_oxygens_on_Si": 0.12, "share_of_its_oxygens_on_Hf": 0.73}}, "Si_O_Si_bridges": 44, "oxygens_on_one_Si": 9, "O_O_bonds": 0}, "structure_from_the_learned_potentials": {"cell_angstrom": [10.5, 10.5, 31.0], "elements": "O O Si O Si Si Si O O O O Si O O O O O O O Si O Si O Si O Si Si O O Si O Si O O O O O Si O O Si O Si Si O O Si O O O O Si Si O O O Si O Si O O O O O O O O Si O Si Si O Hf O O Hf O Hf O O Hf O Hf O O O O O Hf Hf O O Hf O O O O Hf O O Hf O O O O O O O Hf Hf O O O O Hf O Hf O Hf Hf O O Hf Hf Hf O O Hf O O Hf O Hf O O O O Hf O Hf O O O O U U O O O O O O O U U O O O O Be O O Be O O U O O O O U O", "tags": "0111000110110110100101010110110110111100010001011111101100011000100111012211111112222121122112112121121111221221212222211222112122222111221121211111111111111111111111111111", "positions_angstrom": [[1.367, 3.552, 9.455], [0.243, 3.5, 11.689], [6.095, 4.35, 10.638], [6.417, 5.88, 11.155], [2.68, 0.043, 7.66], [1.785, 3.06, 7.959], [7.221, 2.867, 6.344], [4.175, 9.891, 13.163], [9.088, 5.978, 11.979], [1.906, 1.447, 7.892], [6.616, 9.784, 11.956], [2.992, 9.064, 12.42], [5.672, 4.278, 9.047], [7.455, 0.792, 16.37], [2.644, 7.864, 13.413], [3.459, 10.0, 9.006], [3.916, 2.793, 13.682], [0.466, 3.497, 7.034], [2.461, 7.602, 8.986], [6.365, 10.359, 15.592], [6.526, 1.433, 5.943], [2.175, 6.552, 14.191], [8.234, 2.994, 7.696], [7.826, 9.533, 10.913], [9.153, 5.465, 6.966], [7.912, 6.364, 10.814], [9.087, 0.784, 16.222], [6.089, 9.77, 7.177], [9.156, 10.274, 11.372], [5.53, 0.154, 12.753], [8.081, 5.749, 9.284], [9.989, 7.151, 12.905], [0.534, 1.117, 10.656], [5.876, 3.805, 6.557], [1.764, 10.03, 12.054], [0.612, 6.285, 13.706], [8.048, 7.933, 10.847], [1.22, 2.543, 10.764], [10.291, 7.312, 8.279], [7.688, 7.738, 7.754], [4.943, 3.433, 7.867], [9.711, 2.206, 15.841], [8.811, 6.591, 8.087], [9.366, 3.856, 6.814], [3.839, 0.305, 6.512], [3.738, 8.417, 11.126], [5.399, 0.698, 6.909], [2.694, 2.391, 11.397], [7.458, 3.59, 11.127], [9.334, 8.114, 16.808], [8.96, 7.64, 14.092], [2.907, 3.797, 14.435], [8.788, 8.595, 15.356], [5.242, 8.067, 8.967], [4.776, 3.946, 11.457], [1.366, 3.302, 14.499], [3.756, 8.474, 9.538], [8.5, 3.417, 5.424], [6.584, 8.789, 8.344], [5.157, 1.428, 11.846], [3.0, 5.232, 13.709], [1.533, 9.385, 7.363], [3.312, 3.668, 7.657], [7.314, 9.8, 9.393], [9.48, 10.074, 15.196], [0.505, 9.265, 9.756], [5.182, 1.82, 8.099], [0.309, 9.962, 11.196], [7.152, 8.87, 15.454], [4.113, 2.634, 12.081], [1.046, 8.33, 8.542], [0.035, 8.336, 12.043], [8.216, 9.755, 24.041], [4.718, 0.691, 25.569], [2.509, 6.709, 15.75], [3.364, 10.477, 17.5], [1.332, 9.285, 21.917], [3.231, 3.324, 21.286], [0.589, 6.933, 21.059], [8.106, 9.678, 21.949], [0.172, 2.268, 21.682], [9.964, 5.623, 23.76], [1.212, 4.504, 24.045], [2.966, 0.367, 23.757], [2.964, 5.614, 23.751], [4.998, 9.785, 16.25], [9.966, 0.372, 23.749], [10.041, 0.494, 20.769], [6.363, 3.366, 21.263], [6.466, 7.09, 25.142], [1.214, 0.689, 25.57], [1.282, 7.259, 18.134], [1.003, 5.689, 19.268], [1.212, 3.131, 25.52], [5.999, 3.479, 19.277], [3.351, 8.249, 20.583], [4.711, 3.133, 25.523], [2.333, 7.172, 21.814], [2.964, 3.089, 23.563], [4.355, 0.033, 19.383], [8.841, 1.474, 19.388], [8.213, 5.943, 25.576], [7.897, 4.62, 21.897], [9.974, 3.008, 20.107], [2.032, 1.583, 21.338], [7.532, 1.756, 20.975], [9.965, 8.346, 23.563], [6.465, 8.344, 23.559], [4.644, 7.043, 19.508], [9.966, 7.093, 25.148], [4.715, 5.941, 25.565], [8.735, 1.876, 13.212], [9.966, 3.096, 23.562], [1.338, 4.092, 21.89], [2.966, 7.088, 25.138], [2.965, 8.34, 23.554], [9.967, 1.839, 25.143], [6.467, 0.372, 23.752], [6.466, 1.837, 25.147], [2.858, 10.32, 20.738], [5.32, 6.596, 14.805], [8.216, 0.69, 25.569], [1.215, 9.754, 24.041], [2.966, 1.838, 25.148], [0.437, 9.175, 17.809], [4.74, 4.53, 21.946], [8.215, 8.385, 25.515], [9.821, 8.81, 21.326], [4.714, 8.382, 25.513], [8.217, 3.131, 25.517], [4.715, 4.5, 24.044], [6.466, 5.619, 23.753], [8.216, 4.506, 24.047], [9.656, 8.631, 19.337], [1.314, 4.255, 18.039], [9.461, 5.713, 18.906], [1.218, 8.383, 25.514], [4.717, 9.754, 24.041], [4.844, 1.998, 21.365], [1.115, 3.029, 16.473], [1.217, 5.942, 25.571], [7.386, 10.436, 19.241], [6.46, 3.092, 23.566], [5.93, 8.409, 20.423], [9.0, 3.594, 12.693], [6.208, 10.349, 20.783], [9.968, 4.679, 16.248], [7.417, 6.17, 17.035], [3.34, 3.22, 19.313], [1.986, 9.183, 16.564], [8.033, 4.429, 14.231], [9.721, 0.417, 17.703], [2.977, 5.836, 20.323], [8.224, 4.08, 16.387], [8.107, 7.107, 18.824], [6.592, 6.017, 19.957], [4.759, 5.622, 17.91], [6.335, 3.699, 16.328], [8.373, 2.94, 18.044], [2.398, 7.632, 16.963], [6.22, 8.051, 18.038], [2.031, 1.381, 16.99], [7.6, 5.969, 21.236], [6.172, 0.578, 14.182], [3.802, 7.946, 17.817], [4.644, 3.515, 17.771], [8.472, 7.206, 20.98], [3.218, 3.776, 16.058], [1.835, 10.055, 19.032], [4.596, 9.993, 21.971], [5.461, 7.313, 16.412], [4.671, 1.648, 17.299]]}, "structure_after_r2SCAN": {"cell_angstrom": [10.5, 10.5, 31.0], "elements": "O O Si O Si Si Si O O O O Si O O O O O O O Si O Si O Si O Si Si O O Si O Si O O O O O Si O O Si O Si Si O O Si O O O O Si Si O O O Si O Si O O O O O O O O Si O Si Si O Hf O O Hf O Hf O O Hf O Hf O O O O O Hf Hf O O Hf O O O O Hf O O Hf O O O O O O O Hf Hf O O O O Hf O Hf O Hf Hf O O Hf Hf Hf O O Hf O O Hf O Hf O O O O Hf O Hf O O O O U U O O O O O O O U U O O O O Be O O Be O O U O O O O U O", "tags": "0111000110110110100101010110110110111100010001011111101100011000100111012211111112222121122112112121121111221221212222211222112122222111221121211111111111111111111111111111", "positions_angstrom": [[1.367, 3.552, 9.455], [-0.05, 3.514, 11.548], [5.963, 4.328, 10.664], [6.285, 5.872, 11.106], [2.68, 0.043, 7.66], [1.785, 3.06, 7.959], [7.221, 2.867, 6.344], [4.038, 9.792, 13.178], [8.891, 5.972, 12.045], [1.906, 1.447, 7.892], [6.489, 9.915, 11.942], [2.858, 9.022, 12.379], [5.672, 4.278, 9.047], [6.82, 0.684, 16.51], [2.458, 7.796, 13.328], [3.459, 10.0, 9.006], [3.547, 2.864, 13.77], [0.466, 3.497, 7.034], [2.461, 7.602, 8.986], [5.78, 10.29, 15.615], [6.526, 1.433, 5.943], [1.86, 6.615, 14.19], [8.234, 2.994, 7.696], [7.713, 9.556, 10.938], [9.153, 5.465, 6.966], [7.777, 6.367, 10.793], [8.437, 0.755, 16.292], [6.089, 9.77, 7.177], [9.066, 10.265, 11.374], [5.329, 0.161, 12.757], [8.081, 5.749, 9.284], [9.68, 7.24, 12.957], [0.434, 1.115, 10.617], [5.876, 3.805, 6.557], [1.636, 10.005, 12.061], [0.249, 6.472, 13.942], [7.855, 7.938, 10.943], [1.042, 2.566, 10.733], [10.291, 7.312, 8.279], [7.688, 7.738, 7.754], [4.943, 3.433, 7.867], [9.054, 2.157, 15.822], [8.811, 6.591, 8.087], [9.366, 3.856, 6.814], [3.839, 0.305, 6.512], [3.68, 8.407, 11.124], [5.399, 0.698, 6.909], [2.43, 2.507, 11.536], [7.329, 3.591, 11.207], [8.668, 7.989, 16.779], [8.506, 7.718, 14.014], [2.353, 3.74, 14.416], [8.17, 8.547, 15.336], [5.242, 8.067, 8.967], [4.634, 3.937, 11.492], [0.795, 3.257, 14.4], [3.756, 8.474, 9.538], [8.5, 3.417, 5.424], [6.584, 8.789, 8.344], [4.855, 1.449, 11.932], [2.505, 5.202, 13.759], [1.533, 9.385, 7.363], [3.312, 3.668, 7.657], [7.314, 9.8, 9.393], [8.876, 10.033, 15.306], [0.505, 9.265, 9.756], [5.182, 1.82, 8.099], [0.207, 9.976, 11.166], [6.531, 8.789, 15.431], [3.87, 2.699, 12.175], [1.046, 8.33, 8.542], [-0.14, 8.32, 12.068], [7.375, 9.774, 24.032], [3.877, 0.71, 25.559], [2.347, 6.875, 15.746], [2.691, 10.476, 17.503], [0.518, 9.289, 21.891], [2.416, 3.345, 21.254], [-0.184, 6.944, 20.979], [7.292, 9.688, 21.928], [-0.649, 2.281, 21.684], [9.122, 5.642, 23.75], [0.371, 4.523, 24.036], [2.125, 0.386, 23.747], [2.123, 5.634, 23.741], [4.363, 9.775, 16.211], [9.125, 0.392, 23.739], [9.23, 0.503, 20.744], [5.556, 3.405, 21.284], [5.625, 7.11, 25.132], [0.373, 0.708, 25.56], [0.644, 7.207, 18.026], [0.291, 5.696, 19.222], [0.37, 3.15, 25.51], [5.326, 3.453, 19.25], [2.58, 8.234, 20.599], [3.87, 3.152, 25.514], [1.525, 7.176, 21.802], [2.123, 3.108, 23.554], [3.579, 0.072, 19.407], [8.027, 1.475, 19.386], [7.372, 5.962, 25.566], [7.081, 4.659, 21.901], [9.054, 3.034, 20.174], [1.22, 1.611, 21.249], [6.702, 1.753, 21.002], [9.124, 8.365, 23.553], [5.624, 8.363, 23.549], [3.931, 7.066, 19.548], [9.125, 7.112, 25.138], [3.874, 5.961, 25.555], [8.699, 1.881, 13.077], [9.125, 3.116, 23.552], [0.514, 4.094, 21.86], [2.125, 7.107, 25.128], [2.124, 8.36, 23.545], [9.126, 1.858, 25.134], [5.626, 0.391, 23.742], [5.625, 1.856, 25.137], [2.037, 10.316, 20.739], [4.918, 6.492, 14.794], [7.375, 0.709, 25.56], [0.374, 9.774, 24.031], [2.124, 1.857, 25.138], [-0.272, 9.144, 17.77], [3.919, 4.56, 21.932], [7.374, 8.404, 25.505], [9.003, 8.816, 21.28], [3.873, 8.402, 25.503], [7.376, 3.15, 25.507], [3.874, 4.519, 24.035], [5.625, 5.638, 23.744], [7.374, 4.526, 24.037], [8.909, 8.612, 19.278], [0.53, 4.187, 18.055], [8.718, 5.735, 18.854], [0.376, 8.402, 25.504], [3.876, 9.773, 24.031], [4.029, 2.045, 21.358], [0.446, 3.018, 16.433], [0.376, 5.961, 25.561], [6.557, 10.464, 19.25], [5.619, 3.112, 23.556], [5.137, 8.462, 20.459], [8.845, 3.634, 12.738], [5.405, 10.398, 20.817], [9.292, 4.649, 16.119], [6.687, 6.109, 16.986], [2.67, 3.248, 19.268], [1.312, 9.172, 16.537], [7.472, 4.151, 14.155], [9.062, 0.425, 17.775], [2.182, 5.82, 20.301], [7.535, 4.041, 16.285], [7.344, 7.076, 18.734], [5.781, 6.014, 19.972], [4.037, 5.683, 17.869], [5.625, 3.652, 16.302], [7.708, 2.917, 17.942], [1.794, 7.702, 16.983], [5.59, 8.001, 18.092], [1.344, 1.385, 16.99], [6.802, 5.998, 21.214], [5.868, 0.59, 14.228], [3.171, 8.056, 17.864], [3.981, 3.5, 17.755], [7.686, 7.216, 20.925], [2.514, 3.773, 16.067], [1.1, 10.01, 18.997], [3.756, 10.032, 21.97], [4.643, 7.239, 16.375], [3.992, 1.631, 17.28]]}, "run_times": ["melt and quench of 2 cells with the learned potential PET-MAD, 64 runs (172 atoms): 2,895 to 4,950 s each on 4 vCPUs (AMD EPYC, Intel Xeon).", "r²SCAN relaxation, 128 runs (172 atoms): 465 to 4,455 s each on 16 vCPUs (AMD EPYC, Intel Xeon).", "HSE06 single point, 4 runs (172 atoms): 569 to 924 s each on 16 vCPUs (AMD EPYC)."]}